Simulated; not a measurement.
{"material": "amorphous Ge₃₀As₂₈Si₁₂Se₃₀", "nominal_atomic_percent": {"As": 28.0, "Ge": 30.0, "Se": 30.0, "Si": 12.0}, "how_its_cells_were_made": "A learned potential (a NEP) cooled 6 melts of about 100 atoms (starting temperature 1200 K) at 0.7 K/ps, under 0.3 GPa, and another, PET-MAD, annealed them. VASP, in r²SCAN+rVV10 without spin, then relaxed each glass's atoms and volume at 0 K. The melts were cooled under a load, which was chosen to bring six trial glasses near their measured densities. So fast a quench leaves more disorder than a real glass has, and the composition may really crystallise or unmix.", "cell": "Number 2 of 6. One cell's values scatter about the glass's.", "atoms_in_the_cell": {"As": 28, "Ge": 30, "Se": 30, "Si": 12}, "structure": {"method": "A learned potential's quench, last relaxed in r²SCAN+rVV10 by our DFT code.", "cubic_cell_side_angstrom": 13.654, "positions_angstrom": {"As": [[7.01, 10.5, 2.41], [2.55, 2.14, 4.74], [1.45, 10.1, 12.51], [0.19, 6.2, 10.99], [13.15, 0.94, 5.83], [12.99, 4.78, 4.9], [1.87, 7.53, 9.76], [2.36, 6.77, 6.15], [10.45, 3.75, 7.66], [11.27, 5.13, 3.18], [9.84, 1.35, 5.1], [8.83, 9.08, 1.55], [12.5, 10.5, 1.05], [4.45, 4.72, 4.88], [5.18, 6.54, 9.22], [1.86, 0.32, 6.29], [6.57, 4.49, 12.38], [7.04, 13.54, 12.15], [11.88, 12.31, 7.24], [4.21, 2.19, 12.26], [5.35, 13.1, 0.27], [0.45, 7.95, 2.74], [12.13, 0.17, 9.17], [11.79, 11.09, 3.45], [3.0, 4.79, 2.88], [10.35, 9.01, 3.5], [3.24, 7.07, 12.94], [4.08, 8.75, 3.09]], "Ge": [[3.08, 0.05, 12.94], [0.13, 2.58, 4.18], [1.25, 6.07, 4.08], [4.04, 6.72, 1.65], [6.4, 8.71, 4.47], [12.35, 5.73, 8.93], [2.67, 10.99, 2.58], [11.31, 10.08, 8.22], [4.63, 5.64, 11.46], [7.23, 7.49, 10.2], [8.37, 2.6, 6.76], [7.81, 0.13, 4.34], [13.43, 9.55, 4.48], [9.95, 0.75, 10.31], [8.81, 8.13, 5.37], [1.07, 12.47, 12.14], [9.86, 0.41, 12.89], [0.93, 13.19, 9.74], [0.51, 7.11, 7.71], [5.8, 10.65, 0.18], [7.43, 12.98, 2.02], [0.17, 7.08, 13.4], [12.35, 2.22, 7.75], [5.69, 1.25, 10.54], [3.9, 9.46, 12.52], [9.65, 3.18, 9.89], [0.7, 3.71, 11.24], [2.48, 1.36, 8.61], [7.14, 3.37, 10.2], [6.36, 6.12, 4.1]], "Se": [[7.68, 6.67, 12.35], [10.69, 4.85, 11.35], [1.35, 11.06, 8.63], [1.99, 0.78, 1.33], [9.66, 10.82, 12.09], [7.52, 10.59, 8.28], [1.79, 10.72, 5.09], [6.36, 6.3, 1.69], [12.15, 9.28, 10.33], [9.05, 7.06, 8.71], [4.56, 13.65, 8.86], [8.4, 0.31, 8.37], [0.36, 3.82, 8.57], [7.92, 4.17, 4.21], [12.82, 12.68, 0.01], [8.96, 2.6, 0.1], [12.54, 1.93, 2.26], [12.16, 1.66, 12.21], [11.28, 7.21, 0.22], [8.48, 11.7, 5.41], [5.38, 2.24, 2.08], [4.48, 9.93, 10.23], [4.4, 12.51, 3.51], [4.99, 9.52, 6.35], [6.14, 4.52, 8.33], [3.21, 3.77, 10.67], [0.68, 4.71, 0.55], [12.46, 8.58, 6.51], [9.87, 12.76, 1.88], [5.91, 1.17, 5.54]], "Si": [[5.93, 3.01, 4.16], [6.77, 9.82, 10.27], [3.15, 8.78, 5.26], [3.6, 0.95, 2.9], [10.16, 10.83, 0.69], [10.98, 3.39, 13.11], [9.73, 13.2, 6.62], [7.39, 11.17, 12.05], [12.29, 4.01, 1.31], [9.16, 9.08, 7.65], [11.81, 7.3, 2.43], [0.81, 9.57, 10.26]]}}, "density": {"method": "The volume that VASP's r²SCAN+rVV10 gave after the learned potential's quench.", "known_error": "It was about 4% under the measured density in 32 chalcogenide glasses and films.", "g_per_cm3": 4.55}, "thermal_conductivity": {"method": "Calculated by the harmonic theory of Allen and Feldman, in r²SCAN+rVV10 without spin, by our plane-wave PAW DFT code. That relaxed the cell's atoms again at its volume, to 0.003 eV/Å, and found its force constants by perturbation theory, at 300 eV and Γ. They were interpolated to 4×4×4 wavevectors, with the long-ranged forces of the Born charges. A mode's diffusivity sums its couplings to the others by the heat flux, and we gave that sum's delta function a Gaussian's standard deviation of 0.5 meV, which is four spacings of the lower half of the modes. The modes have Bose–Einstein statistics, and the structure is frozen at every temperature. Anharmonicity, the long free paths of sound waves, any electrons' heat and a film's interfaces are left out.", "known_error": "It usually reads low, and it failed its check on changes. For about 35 chalcogenide glasses and films at room temperature, it gave a median of about 0.75 of the measured value, and 0.6 to 1.15 for eight in ten. Most bulk selenides read about 0.7, as did Ge₂Sb₂Te₅, the best-measured film, while one laboratory's films and two Te-rich glasses mostly read high. It followed the changes among bulk Ge–Ga–Se glasses, but among like tellurides it did worse than assuming none. Other temperatures are unchecked, and many such glasses soften or crystallise below 600 K.", "at_300_k_w_per_m_k": 0.211, "along_x_y_and_z_at_300_k_w_per_m_k": [0.229, 0.22, 0.185], "by_temperature_w_per_m_k": {"100 K": 0.186, "150 K": 0.2, "200 K": 0.207, "250 K": 0.21, "300 K": 0.211, "400 K": 0.213, "500 K": 0.214, "600 K": 0.215}}, "dielectric_response": {"method": "Perturbation theory in r²SCAN+rVV10 by our DFT code, on one shifted k-point, with the ions' part from the harmonic modes at Γ. One soft mode can dominate that part in a cell.", "known_error": "These weren't checked against measurements, and defect levels in a quenched cell's gap can inflate them. In 99 chalcogenide cells the electronic constant was a median 6% above that of a method in VASP, and the static one 9%. In this cell, the program warned that the k-points may be too few for this response.", "electronic_dielectric_constant": 14.5, "static_dielectric_constant": 21.2, "mean_born_charges_e": {"As": -0.57, "Ge": 1.61, "Se": -1.87, "Si": 1.96}}, "run_times": ["r²SCAN+rVV10 relaxation, perturbation theory with a field and Allen–Feldman sums in our DFT code (100 atoms): 845 s on 16 vCPUs (AMD EPYC)."]}